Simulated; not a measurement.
{"material": "amorphous Sb₃₁As₁₆Te₅₃", "family": "selector and phase-change alloys", "design": {"base": "Te", "second": "As", "second_percent": 16, "third": "Sb", "third_percent": 31, "fourth": null, "fourth_percent": 0}, "nominal_atomic_percent": {"As": 16.0, "Sb": 31.0, "Te": 53.0}, "method": "One cell of this glass, which learned potentials quenched from the melt and DFT then relaxed. One cell's values scatter about the glass's. The melts were cooled under a load, which was chosen to bring six trial glasses near their measured densities. So fast a quench leaves more disorder than a real glass has, and the composition may really crystallise or unmix. VASP then calculated the cells in r²SCAN+rVV10 at one k-point, without spin. A cell counts as relaxed if no force is over 0.15 eV/Å. A learned potential proposes how the ions follow a strain or a field, and directions in which it slides are pinned. That can leave one cell's modulus a fifth too high. The moduli are Voigt's averages, an upper bound. Neighbours are counted within 0.4 Å of the sum of their covalent radii but not across four-membered rings, and their means are over the atoms. The mean bond length averages each kind of bond's median. The formation energy is from the elements' crystals and molecules, whose runs had their own cutoff and k-meshes, with no correction. The electrons' responses are plain r²SCAN's. The spectrum is of independent electrons on a finer mesh, with the empty bands raised by HSE06's shift. Tauc's line is fitted where α is 100,000 to 400,000 per cm. The index is at 1550 nm, from that spectrum alone. The index leaves out the defects' absorption, below the Tauc gap or under 0.25 eV in r²SCAN. A nearly gapless cell's index can be a fifth from the others'.", "check_against_measurements": {"summary": "Against measurements on chalcogenide films and glasses, this method's mean error, and its root-mean-square error in a change, were: density 3% low and 4% (32 cases, and 1 with no value); Young's modulus 14% low and 20% (32 cases); index 7% high and 11% (18 cases); dielectric constant κ 4% high and 24% (8 cases, and 2 with no value); Tauc gap 22% low and 29% (27 cases). Over amorphous materials of all sorts, they were 1% high and 2% for 50 bond lengths, and 1% high and 13% for 53 coordination numbers. Between like materials the Tauc gap did no better than predicting no change. There were too few cases to judge dielectric constant κ. No formation energy or thermal conductivity was compared.", "properties": {"density": {"bar": "met", "least_change_taken_as_resolved": "10%"}, "Young's modulus": {"bar": "missed, with an error in a change of 20%, against a bar of 13% and 44% for predicting no change", "least_change_taken_as_resolved": "22%"}, "refractive index": {"bar": "missed, with an error in a change of 11%, against a bar of 3.5% and 22% for predicting no change", "least_change_taken_as_resolved": "13%"}, "mean bond length": {"bar": "missed, with an error in a change of 2.7% among films, against a bar of 2% and 22% for predicting no change", "least_change_taken_as_resolved": "4%"}, "mean coordination number": {"bar": "missed, with an error in a change of 13% (15% among films), against a bar of 10% and 69% for predicting no change", "least_change_taken_as_resolved": "17%"}}, "failed": {"Tauc gap, between like materials": "an error in a change of 29%, against a bar of 9% and 24% for predicting no change"}}, "atoms_in_the_cell": {"As": 16, "Sb": 32, "Te": 54}, "density_g_per_cm3": 5.818, "youngs_modulus_gpa": 22.65, "mean_coordination": 2.608, "mean_bond_length_angstrom": 2.823, "formation_energy_ev_per_atom": 0.037, "bulk_modulus_gpa": 19.366, "shear_modulus_gpa": 8.678, "failures": [], "structure_from_the_learned_potential": {"cubic_cell_side_angstrom": 14.873, "positions_angstrom": {"As": [[7.842, 11.791, 1.324], [0.21, 12.538, 11.013], [12.986, 13.016, 14.015], [14.662, 5.793, 12.919], [8.096, 12.433, 5.43], [2.747, 0.2, 12.353], [2.149, 5.971, 9.672], [4.211, 13.565, 8.712], [2.197, 8.091, 10.981], [0.127, 6.404, 8.248], [4.934, 12.772, 6.506], [6.153, 4.432, 5.291], [7.507, 14.399, 4.049], [13.227, 11.384, 12.196], [1.692, 7.253, 13.266], [3.373, 13.099, 13.764]], "Sb": [[10.745, 11.938, 0.218], [14.836, 5.72, 1.725], [11.67, 4.612, 10.009], [11.525, 12.241, 10.237], [9.454, 0.607, 7.446], [5.046, 0.159, 5.1], [11.583, 0.949, 10.994], [1.681, 14.684, 8.616], [5.28, 6.841, 9.108], [13.545, 13.86, 4.27], [10.694, 8.099, 13.892], [5.383, 0.422, 0.41], [1.97, 9.162, 2.329], [9.466, 10.981, 3.652], [7.026, 10.431, 13.969], [11.741, 0.792, 0.462], [12.286, 4.584, 5.274], [8.053, 14.454, 1.205], [2.922, 3.126, 6.423], [7.077, 6.075, 12.68], [9.943, 3.957, 13.778], [8.681, 9.085, 10.193], [14.181, 9.998, 6.74], [10.384, 7.623, 3.261], [4.792, 11.312, 10.305], [5.535, 10.968, 2.717], [6.588, 4.296, 1.041], [5.726, 0.654, 9.779], [1.428, 11.398, 8.085], [4.178, 3.446, 12.643], [2.545, 12.151, 5.37], [8.327, 5.119, 6.939]], "Te": [[2.465, 6.441, 2.718], [13.325, 7.01, 3.802], [14.808, 9.116, 10.13], [5.126, 2.396, 2.46], [6.108, 6.104, 3.258], [6.496, 1.712, 7.308], [0.591, 3.218, 3.001], [12.48, 2.852, 12.934], [0.233, 14.593, 1.995], [1.142, 7.844, 6.26], [13.385, 13.2, 8.328], [11.865, 9.569, 1.345], [5.807, 13.188, 12.72], [9.087, 1.487, 4.679], [11.416, 6.203, 7.695], [13.06, 7.215, 11.399], [11.102, 13.702, 2.559], [11.455, 5.724, 0.458], [0.035, 8.738, 14.637], [7.394, 11.522, 8.834], [7.474, 7.803, 7.477], [9.441, 10.803, 12.474], [3.906, 13.392, 2.755], [9.645, 6.511, 11.358], [0.182, 12.191, 0.586], [3.691, 9.512, 4.718], [8.08, 7.843, 0.171], [8.178, 13.91, 10.044], [3.025, 2.365, 9.139], [14.395, 11.134, 4.103], [4.204, 5.69, 6.483], [4.156, 9.747, 0.545], [2.253, 11.261, 12.252], [9.591, 2.492, 1.368], [10.834, 9.136, 5.607], [13.417, 2.281, 9.078], [4.462, 5.598, 14.465], [3.787, 9.723, 8.154], [12.776, 2.605, 2.985], [5.796, 8.437, 11.636], [9.789, 14.529, 13.508], [1.371, 0.159, 5.846], [6.319, 4.475, 10.195], [0.954, 4.195, 11.211], [2.44, 1.902, 14.346], [0.149, 14.86, 12.289], [7.654, 8.84, 3.785], [11.333, 9.623, 9.168], [10.466, 12.937, 6.51], [6.644, 2.181, 13.33], [0.3, 4.175, 6.763], [12.114, 1.729, 6.689], [9.439, 2.586, 10.17], [9.557, 4.992, 4.356]]}}, "structure_relaxed_by_dft": {"cubic_cell_side_angstrom": 15.068, "positions_angstrom": {"As": [[7.934, 11.963, 1.308], [0.203, 12.867, 11.305], [13.103, 13.121, 14.286], [0.061, 5.718, 13.107], [8.239, 12.632, 5.672], [2.712, 0.256, 12.506], [2.253, 6.278, 9.701], [4.13, 13.738, 8.782], [2.126, 8.388, 11.007], [0.184, 6.725, 8.352], [5.062, 12.955, 6.651], [6.195, 4.362, 5.303], [7.599, 14.503, 4.139], [13.443, 11.562, 12.375], [1.837, 7.38, 13.298], [3.398, 13.339, 13.928]], "Sb": [[10.913, 11.985, 0.368], [15.026, 5.695, 1.827], [11.786, 4.771, 10.325], [11.7, 12.509, 10.477], [9.709, 0.612, 7.472], [5.223, 0.195, 5.312], [11.688, 1.011, 11.289], [1.603, 14.989, 8.72], [5.367, 6.917, 9.151], [13.787, 14.072, 4.233], [10.918, 8.129, 13.873], [5.503, 0.465, 0.276], [1.996, 9.269, 2.211], [9.626, 11.178, 3.887], [7.089, 10.596, 14.16], [11.899, 0.847, 0.574], [12.444, 4.618, 5.627], [8.162, 14.641, 1.161], [2.717, 3.209, 6.334], [7.166, 6.244, 12.863], [9.981, 4.051, 14.04], [8.687, 9.326, 10.316], [14.269, 10.218, 6.701], [10.591, 7.689, 3.207], [4.699, 11.49, 10.327], [5.605, 11.019, 2.646], [6.662, 4.308, 1.108], [5.76, 0.569, 9.852], [1.19, 11.433, 8.407], [4.33, 3.545, 12.706], [2.772, 12.201, 5.405], [8.288, 5.104, 6.969]], "Te": [[2.475, 6.539, 2.71], [13.445, 7.017, 3.887], [14.913, 9.376, 10.11], [5.275, 2.339, 2.481], [6.482, 6.094, 3.341], [6.656, 1.666, 7.414], [0.639, 3.262, 3.137], [12.51, 3.013, 13.202], [0.258, 14.741, 1.908], [0.968, 7.977, 6.156], [13.537, 13.252, 8.425], [12.127, 9.585, 1.338], [5.785, 13.298, 12.839], [9.16, 1.446, 4.735], [11.627, 6.337, 7.924], [13.382, 7.032, 11.709], [11.228, 13.885, 2.587], [11.593, 5.847, 0.405], [0.28, 8.812, 14.825], [7.32, 11.603, 8.891], [7.509, 7.813, 7.399], [9.415, 10.992, 12.571], [3.809, 13.409, 2.985], [9.732, 6.668, 11.482], [0.129, 12.315, 0.61], [3.959, 9.637, 4.679], [8.259, 7.964, 0.05], [8.153, 13.982, 10.093], [3.138, 2.376, 9.026], [14.62, 11.297, 4.083], [4.239, 5.647, 6.5], [4.193, 9.815, 0.469], [2.244, 11.51, 12.414], [9.733, 2.579, 1.407], [10.911, 9.183, 5.618], [13.568, 2.297, 9.441], [4.555, 5.62, 14.66], [3.647, 9.821, 8.168], [13.053, 2.498, 3.241], [5.768, 8.472, 11.779], [9.927, 14.702, 13.816], [1.376, 0.103, 5.957], [6.455, 4.57, 10.277], [1.243, 4.355, 11.218], [2.558, 2.052, 14.419], [0.118, 0.025, 12.709], [7.739, 9.139, 3.586], [11.269, 9.996, 9.269], [10.687, 13.109, 6.6], [6.768, 2.141, 13.443], [0.243, 4.302, 7.171], [12.44, 1.735, 6.932], [9.531, 2.528, 10.381], [9.769, 5.014, 4.514]]}}, "run_times": ["melt and quench on a learned NEP in LAMMPS, and an anneal on PET-MAD-S 1.6, 6 runs (98 to 102 atoms): 1,042 to 1,368 s each on 4 vCPUs (AMD EPYC).", "r²SCAN+rVV10 relaxation in VASP, 6 runs (98 to 102 atoms): 749 to 1,853 s each on 16 vCPUs (AMD EPYC, Intel Xeon).", "r²SCAN response to a field in VASP, with no result, 3 runs: 125 to 5,120 s each on 16 vCPUs (AMD EPYC, Intel Xeon).", "r²SCAN+rVV10 elastic constants in VASP, 4 runs (98 to 102 atoms): 1,021 to 1,779 s each on 16 vCPUs (AMD EPYC).", "HSE06 levels in VASP, 4 runs (98 to 102 atoms): 179 to 278 s each on 16 vCPUs (AMD EPYC, Intel Xeon).", "r²SCAN optical spectrum in VASP, 4 runs (98 to 102 atoms): 513 to 777 s each on 16 vCPUs (AMD EPYC, Intel Xeon).", "r²SCAN response to a field in VASP (98 atoms): 5,618 s on 16 vCPUs (AMD EPYC).", "r²SCAN+rVV10 elastic constants in VASP, with no result, 2 runs: 1,196 to 1,338 s each on 16 vCPUs (AMD EPYC)."]}